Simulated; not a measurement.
{"formula": "SrAg2ZnIn", "space_group": "Imm2", "property": "orbital make-up of the electronic states", "method": {"name": "r²SCAN, with Löwdin's projections of the states", "program": "our DFT code", "known_error": "In our tests on 61 crystals, our DFT code and VASP agreed within 0.05 eV on a centre and 1 point on a share nine times in ten, but another choice of orbitals often changes a share by 10 to 60% of itself, and typically moves a centre by 0.1 eV, or by 0.3 for an early metal's d and 0.7 for a metal's p."}, "notes": ["Our DFT code projects the states on free atoms' orbitals, made orthogonal by Löwdin's method, and our own script averages over energy, so counts and shares are approximate.", "A shell's centre is the mean energy of the middle 80% of its filled states, over all its element's atoms, and its marks are the means around their 10% and 90% points. Its count includes its share of the bonds, so a formally empty shell has one too.", "In our tests against measurement (in arXiv:1505.05245 and arXiv:2007.11150), r²SCAN put the d states of Zn and Cd 1.6 to 3.2 eV too high.", "Energies are from the Fermi level, and states are counted down to −12 eV, or −17 for Zn 3d, In 5s and In 5p. A shell may have gaps between its marks, so its centre is a mean and needn't be a level. Weight in a distant band can pull a mark far out, and the centre too.", "Densities of states are of both spins, and are converged to about 5%, except beside narrow peaks and in dips. Those at the Fermi level are averaged over about 0.1 eV, so beside a steep edge they take in its tail.", "The rest of the states lies in shells that aren't named, such as most elements' outer s, or in no orbital, as between the atoms. Most metals' empty p shells aren't projected on, so their neighbours' counts and shares take in part of that weight.", "The empty d shell of Sr is projected on for the shares, and not for the counts.", "The d shell of Sr is wide enough to take in part of the neighbours' states, so its weight at the Fermi level can be too high.", "These states are calculated without spin–orbit coupling, which would split In 5p."], "structure": {"cell": {"a": 4.546, "b": 4.482, "c": 11.487}, "sites": [["Sr", "2a", 0, 0, 0], ["Ag", "2a", 0, 0, 0.3928], ["Ag", "2b", 0, 0.5, 0.7421], ["Zn", "2a", 0, 0, 0.6165], ["In", "2b", 0, 0.5, 0.2474]], "relaxed_in": "r²SCAN", "starting_structure": "a calculated one from the Alexandria database"}, "values": {"filled_shells": {"Ag 4d": {"electrons_per_atom": 9.9, "centre_eV": -5.01, "lower_mark_eV": -5.7, "upper_mark_eV": -4.1}, "Zn 3d": {"electrons_per_atom": 10.0, "centre_eV": -7.49, "lower_mark_eV": -7.6, "upper_mark_eV": -7.1}, "In 5s": {"electrons_per_atom": 1.6, "centre_eV": -5.44, "lower_mark_eV": -7.9, "upper_mark_eV": -1.6}, "In 5p": {"electrons_per_atom": 3.0, "centre_eV": -2.32, "lower_mark_eV": -5.7, "upper_mark_eV": -0.3}}, "states_at_the_fermi_level_per_eV_per_atom": 0.4, "mean_states_per_eV_per_atom_in_ranges_from_the_fermi_level": {"−1.5 to 0 eV": 0.39, "−0.3 to 0 eV": 0.39, "0 to 0.3 eV": 0.44, "0 to 1.5 eV": 0.43}, "shares_at_the_fermi_level_percent": {"In 5p": 39, "Sr 4d": 24, "Ag 4d": 4, "In 5s": 3, "the rest": 28}, "states_at_the_fermi_level_per_eV_per_atom_of_its_element": {"Sr 4d": 0.49, "Ag 4d": 0.045, "Zn 3d": 0.008, "In 5s": 0.06, "In 5p": 0.8}}, "ground_state": {"method": "r²SCAN", "program": "our DFT code", "energy_above_hull_meV_per_atom": 50, "magnetic_order": "none"}, "notes_on_the_results": {"notes": ["Within 1.5 eV of the Fermi level the density of states, per eV and atom and averaged over about 0.1 eV, is highest (0.54) at +0.35 eV. Within 1.5 eV of the Fermi level it is lowest (0.23) at the lower end of that range."]}, "run_times": {"this_property": ["Our DFT code, r²SCAN single point with density of states, 2 runs (5 atoms, 9×9×9 k-mesh, 16×16×16 k-mesh for the density of states): 34 to 36 s each on 16 vCPUs (AMD EPYC).", "Of these, the runs added for the analysis of the shells (methods run: r²SCAN) used 9.1 vCPU-minutes.", "Of these, the runs added for the analysis of the Fermi level (methods run: r²SCAN) used 9.6 vCPU-minutes.", "A calculation may also rest on runs that weren't added for it."]}}